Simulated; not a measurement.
{"material": "Al₃Sc(111) on SiO₂(001) (α-cristobalite structure)", "family": "metal films on ceramics with which they would react", "design": {"metal": "Al3Sc(111)", "substrate": "cristobalite-SiO2(001)"}, "interface": "Al₃Sc(111) on SiO₂(001) (α-cristobalite structure)", "metal_structure": "L1₂", "model": "A clean film on a clean face, at 0 K. It is strained to a common cell with at least six of its atoms to a layer, and never to a smaller one or a multiple of that, even where the two lattices match, so it usually meets the face at many different sites. The work of adhesion is the work to part them, or twice the metal's surface energy if that is less. The contact angle follows from it by the Young–Dupré equation.", "method": "r²SCAN+rVV10 with PAW, in the DFT code. The learned potential PET-MAD searched for the face's reconstruction and the film's placing, and DFT relaxed the lowest that it found, with the ceramic's lower half held and the film's outer layers rigid. There is no dipole correction. The film was laid on two reconstructions. The first is from a search of the face's smallest cell, and the second is the lowest that fits this cell from further searches, of larger cells too. The work is counted from the more stable interface, which is the first, to the lower of the two bare slabs and of the two free films. The structures, the distances and the work before the sides relax are that interface's. The ceramic's surface energy is that of the lowest reconstruction that PET-MAD found in short searches of the face's smallest cell and of larger ones, by r²SCAN+rVV10, with its own PAW datasets and a smooth cutoff centred on 540 eV. It was relaxed on the slab's top, and the underside's share was taken off, so that the value is for a slab with it on both faces. A longer search might lower it. Each material's crystal, the ceramic's surface energy and the metal's were calculated once beforehand, and aren't among this design's timed runs. The crystals are from the DFT code, and a surface energy whose method isn't given above is from the DFT code.", "check_against_measurements": {"summary": "This method failed its check. On 45 pairs that would react, changes in the work of adhesion were 1.3 J/m² from those of liquid drops, mostly read at second hand, where 0.45 was allowed and predicting none gives 0.94. Under half of the large changes had the right sign. The drops' works were divided by 0.78, for temperature. A real drop lies on the products of its reaction, while this film lies on the unreacted crystal. The angle was not scored, and the height and any barrier are unchecked.", "properties": {}}, "warnings": ["The film is perfectly ordered, and none of its elements is let gather at a face. Its contact angle is only formal."], "caution": "Some of these results are doubtful; see the notes after them.", "work_of_adhesion_J_per_m2": 0.67, "work_to_part_J_per_m2": 0.67, "work_to_part_before_sides_relax_J_per_m2": 3.75, "work_to_part_by_PET_MAD_J_per_m2": null, "given_back_as_sides_relax_J_per_m2": null, "contact_angle_degrees": 124, "metal_surface_energy_J_per_m2": 1.5, "ceramic_surface_energy_mean_of_both_faces_J_per_m2": 0.92, "first_layer_above_highest_ceramic_atom_angstrom": 1.3, "first_layer_to_nearest_ceramic_atom": {"Al–O": {"least_angstrom": 1.79, "mean_angstrom": 2.48, "film_atoms": 15, "film_atoms_near_the_least": 7, "near_means_within_angstrom": 0.35}, "Al–Si": {"least_angstrom": 2.45, "mean_angstrom": 2.79, "film_atoms": 15, "film_atoms_near_the_least": 7, "near_means_within_angstrom": 0.35}, "Sc–O": {"least_angstrom": 2.11, "mean_angstrom": 2.21, "film_atoms": 5, "film_atoms_near_the_least": 5, "near_means_within_angstrom": 0.35}, "Sc–Si": {"least_angstrom": 2.67, "mean_angstrom": 2.91, "film_atoms": 5, "film_atoms_near_the_least": 3, "near_means_within_angstrom": 0.35}}, "in_the_top_angstrom_of_a_cell_of_the_bare_face": "2 O and 1 Si, for the reconstruction under the film", "area_angstrom2": 143.9, "film_principal_strains": [0.0186, -0.0199], "angle_as_laid_between_film_shortest_in_plane_bond_and_face_shortest_repeat_degrees": 0.0, "k_mesh": [3, 2, 1], "electron_barrier_with_HSE06_edges_eV": 2.73, "ceramic_HSE06_gap_on_its_mesh_eV": 7.63, "barrier_range_over_the_middle_atoms_eV": 0.47, "barrier_definition": "The bulk's HSE06 conduction edge, lined up on the electrostatic potential at the slab's middle atoms, less the slab's r²SCAN+rVV10 Fermi level. The range is the span of those atoms' line-ups. That span is between single sites of a thin, relaxed slab, and isn't the mean's error. In 173 test designs the innermost atoms alone moved the mean by at most about 0.25 eV.", "crystals": ["SiO₂ is indexed in P41212, with a = 4.897 Å, c = 6.746 Å, as DFT relaxed it. It started from the Crystallography Open Database's entry 9009686, which PET-MAD relaxed first.", "Al₃Sc is indexed in Pm-3m, with a = 4.079 Å, as DFT relaxed it. It started from the Materials Project's entry mp-2121, which PET-MAD relaxed first."], "structure_relaxed_by_PET_MAD": {"cell_angstrom": [[-9.794, 0.0, 0.0], [-4.897, -14.691, 0.0], [0.0, 0.0, 32.645]], "elements": ["O", "O", "O", "O", "O", "O", "Si", "Si", "Si", "Si", "Si", "Si", "O", "O", "O", "O", "O", "O", "O", "O", "O", "O", "O", "O", "Si", "Si", "Si", "Si", "Si", "Si", "O", "O", "O", "O", "O", "O", "O", "O", "O", "O", "O", "O", "Si", "Si", "Si", "Si", "Si", "Si", "O", "O", "O", "O", "O", "O", "O", "O", "O", "O", "O", "O", "Si", "Si", "Si", "Si", "Si", "Si", "O", "O", "O", "O", "O", "O", "O", "O", "O", "O", "O", "O", "Si", "Si", "Si", "Si", "Si", "Si", "O", "O", "O", "O", "O", "O", "O", "O", "O", "O", "O", "O", "Si", "Si", "Si", "Si", "Si", "Si", "O", "O", "O", "O", "O", "O", "O", "O", "O", "O", "O", "O", "Si", "Si", "Si", "Si", "Si", "Si", "O", "O", "O", "O", "O", "O", "O", "O", "O", "O", "O", "O", "Si", "Si", "Si", "Si", "Si", "Si", "O", "O", "O", "O", "O", "O", "Al", "Al", "Al", "Al", "Al", "Al", "Al", "Al", "Al", "Al", "Al", "Al", "Al", "Al", "Al", "Sc", "Sc", "Sc", "Sc", "Sc", "Al", "Al", "Al", "Al", "Al", "Al", "Al", "Al", "Al", "Al", "Al", "Al", "Al", "Al", "Al", "Sc", "Sc", "Sc", "Sc", "Sc", "Al", "Al", "Al", "Al", "Al", "Al", "Al", "Al", "Al", "Al", "Al", "Al", "Al", "Al", "Al", "Sc", "Sc", "Sc", "Sc", "Sc", "Al", "Al", "Al", "Al", "Al", "Al", "Al", "Al", "Al", "Al", "Al", "Al", "Al", "Al", "Al", "Sc", "Sc", "Sc", "Sc", "Sc"], "positions_angstrom": [[-8.647, -8.192, 5.5], [-8.647, -3.295, 5.5], [-3.75, -8.192, 5.5], [-3.75, -3.295, 5.5], [-8.647, -13.089, 5.5], [-13.544, -13.089, 5.5], [-8.253, -6.908, 6.191], [-8.253, -2.01, 6.191], [-3.356, -6.908, 6.191], [-3.356, -2.01, 6.191], [-8.253, -11.804, 6.191], [-13.15, -11.804, 6.191], [-6.782, -6.283, 6.319], [-6.782, -1.386, 6.319], [-11.679, -6.283, 6.319], [-1.885, -1.386, 6.319], [-6.782, -11.18, 6.319], [-11.679, -11.18, 6.319], [-9.192, -6.017, 7.143], [-9.192, -1.12, 7.143], [-4.295, -6.017, 7.143], [-4.295, -1.12, 7.143], [-9.192, -10.914, 7.143], [-4.295, -10.914, 7.143], [-5.844, -5.825, 7.555], [-5.844, -0.928, 7.555], [-10.741, -5.825, 7.555], [-0.948, -0.928, 7.555], [-5.844, -10.722, 7.555], [-10.741, -10.722, 7.555], [-6.076, -9.189, 7.981], [-6.076, -4.292, 7.981], [-10.973, -9.189, 7.981], [-10.973, -4.292, 7.981], [-6.076, -14.086, 7.981], [-10.973, -14.086, 7.981], [-6.191, -6.736, 8.854], [-6.191, -1.839, 8.854], [-11.088, -6.736, 8.854], [-1.294, -1.839, 8.854], [-6.191, -11.633, 8.854], [-11.088, -11.633, 8.854], [-6.425, -8.278, 9.265], [-6.425, -3.381, 9.265], [-11.322, -8.278, 9.265], [-1.528, -3.381, 9.265], [-6.425, -13.175, 9.265], [-11.322, -13.175, 9.265], [-7.975, -8.481, 9.672], [-7.975, -3.584, 9.672], [-3.078, -8.481, 9.672], [-3.078, -3.584, 9.672], [-7.975, -13.378, 9.672], [-12.872, -13.378, 9.672], [-5.525, -8.657, 10.552], [-5.525, -3.76, 10.552], [-10.422, -8.657, 10.552], [-10.422, -3.76, 10.552], [-5.525, -13.554, 10.552], [-10.422, -13.554, 10.552], [-8.875, -8.873, 10.955], [-8.875, -3.976, 10.955], [-3.978, -8.873, 10.955], [-3.978, -3.976, 10.955], [-8.875, -13.77, 10.955], [-13.772, -13.77, 10.955], [-8.647, -5.522, 11.356], [-8.647, -0.625, 11.356], [-3.75, -5.522, 11.356], [-3.75, -0.625, 11.356], [-8.647, -10.418, 11.356], [-3.75, -10.418, 11.356], [-8.649, -7.981, 12.283], [-8.478, -3.078, 12.236], [-3.549, -7.953, 12.234], [-3.538, -3.075, 12.225], [-8.481, -12.878, 12.239], [-13.372, -12.863, 12.237], [-8.376, -6.437, 12.654], [-8.266, -1.533, 12.633], [-3.383, -6.398, 12.655], [-3.372, -1.527, 12.645], [-8.298, -11.33, 12.645], [-13.176, -11.316, 12.656], [-6.802, -6.388, 12.998], [-6.737, -1.261, 13.072], [-11.696, -6.015, 13.18], [-1.859, -1.17, 13.093], [-6.767, -11.05, 13.067], [-11.668, -11.056, 13.176], [-9.243, -5.945, 13.944], [-9.177, -1.219, 13.928], [-4.362, -6.049, 13.892], [-4.299, -1.305, 13.956], [-9.203, -11.068, 13.96], [-4.319, -10.98, 13.93], [-5.918, -5.861, 14.221], [-5.828, -1.049, 14.382], [-10.765, -5.755, 14.475], [-0.892, -0.861, 14.341], [-5.845, -10.686, 14.329], [-10.715, -10.829, 14.458], [-5.989, -9.128, 14.724], [-6.318, -4.313, 14.453], [-10.775, -9.317, 15.012], [-10.985, -4.295, 15.17], [-5.796, -13.992, 14.784], [-10.797, -14.224, 14.922], [-6.24, -6.665, 15.588], [-6.327, -1.996, 15.61], [-11.126, -6.817, 15.631], [-1.344, -1.706, 15.638], [-6.251, -11.555, 15.639], [-11.116, -11.795, 15.707], [-6.333, -8.214, 15.999], [-6.573, -3.573, 15.859], [-11.185, -8.313, 16.194], [-1.542, -3.165, 16.278], [-6.222, -13.109, 16.058], [-11.15, -13.33, 16.204], [-7.852, -8.527, 16.469], [-8.056, -3.898, 16.426], [-2.888, -8.69, 16.663], [-3.046, -3.254, 16.848], [-7.692, -13.606, 16.519], [-12.596, -13.797, 16.766], [-5.377, -8.512, 17.265], [-5.501, -4.16, 16.912], [-10.241, -8.428, 17.524], [-10.3, -3.227, 17.576], [-5.239, -13.248, 17.351], [-10.121, -13.54, 17.455], [-8.626, -8.472, 17.883], [-8.938, -4.21, 17.756], [-3.895, -8.666, 17.932], [-4.287, -3.626, 17.849], [-8.547, -13.777, 17.877], [-13.628, -13.773, 18.015], [-9.558, -5.684, 17.972], [-9.092, -0.607, 18.7], [-3.772, -4.981, 18.679], [-3.756, -0.616, 18.501], [-8.67, -9.935, 18.676], [-3.935, -10.176, 18.678], [-12.591, -7.38, 19.94], [-17.467, -4.148, 19.957], [-12.608, -1.378, 19.864], [-22.325, -13.021, 20.147], [-17.373, -10.197, 20.09], [-12.47, -4.378, 20.059], [-17.487, -1.156, 19.977], [-17.431, -12.898, 20.02], [-12.503, -10.166, 20.101], [-17.504, -7.128, 19.882], [-20.031, -5.83, 19.672], [-15.214, -2.669, 19.916], [-10.301, 0.113, 20.138], [-20.052, -11.612, 20.199], [-15.222, -8.582, 20.284], [-15.028, -5.717, 20.026], [-10.139, -2.754, 19.875], [-15.019, 0.226, 20.062], [-14.91, -11.583, 19.899], [-19.915, -8.75, 20.109], [-15.834, -7.103, 22.475], [-10.922, -4.209, 22.392], [-15.836, -1.273, 22.426], [-15.815, -13.004, 22.415], [-20.708, -10.107, 22.494], [-15.852, -4.232, 22.383], [-10.933, -1.354, 22.396], [-20.717, -13.086, 22.486], [-15.794, -10.173, 22.453], [-10.933, -7.202, 22.418], [-13.355, -5.719, 22.348], [-18.259, -2.764, 22.296], [-13.314, 0.16, 22.326], [-13.353, -11.588, 22.368], [-18.193, -8.651, 22.346], [-18.321, -5.704, 22.341], [-13.414, -2.773, 22.37], [-8.508, 0.156, 22.474], [-18.293, -11.582, 22.46], [-13.382, -8.656, 22.469], [-14.196, -4.241, 24.79], [-9.299, -1.303, 24.79], [-19.093, -13.056, 24.79], [-14.196, -10.118, 24.79], [-19.093, -7.179, 24.79], [-14.196, -7.179, 24.79], [-19.093, -4.241, 24.79], [-14.196, -1.303, 24.79], [-14.196, -13.056, 24.79], [-19.093, -10.117, 24.79], [-16.645, -5.71, 24.79], [-11.748, -2.772, 24.79], [-16.645, 0.166, 24.79], [-16.645, -11.586, 24.79], [-11.748, -8.648, 24.79], [-11.748, -5.71, 24.79], [-16.645, -2.772, 24.79], [-11.748, 0.166, 24.79], [-21.542, -11.586, 24.79], [-16.645, -8.648, 24.79], [-12.564, -7.179, 27.145], [-17.461, -4.241, 27.145], [-12.564, -1.303, 27.145], [-22.358, -13.056, 27.145], [-17.461, -10.118, 27.145], [-12.564, -4.241, 27.145], [-17.461, -1.303, 27.145], [-17.461, -13.056, 27.145], [-12.564, -10.118, 27.145], [-17.461, -7.179, 27.145], [-19.91, -5.71, 27.145], [-15.012, -2.772, 27.145], [-10.116, 0.166, 27.145], [-19.91, -11.587, 27.145], [-15.012, -8.648, 27.145], [-15.012, -5.71, 27.145], [-10.116, -2.772, 27.145], [-15.012, 0.166, 27.145], [-15.012, -11.586, 27.145], [-19.91, -8.648, 27.145]]}, "structure_relaxed_by_DFT": {"cell_angstrom": [[-9.794, 0.0, 0.0], [-4.897, -14.691, 0.0], [0.0, 0.0, 32.645]], "elements": ["O", "O", "O", "O", "O", "O", "Si", "Si", "Si", "Si", "Si", "Si", "O", "O", "O", "O", "O", "O", "O", "O", "O", "O", "O", "O", "Si", "Si", "Si", "Si", "Si", "Si", "O", "O", "O", "O", "O", "O", "O", "O", "O", "O", "O", "O", "Si", "Si", "Si", "Si", "Si", "Si", "O", "O", "O", "O", "O", "O", "O", "O", "O", "O", "O", "O", "Si", "Si", "Si", "Si", "Si", "Si", "O", "O", "O", "O", "O", "O", "O", "O", "O", "O", "O", "O", "Si", "Si", "Si", "Si", "Si", "Si", "O", "O", "O", "O", "O", "O", "O", "O", "O", "O", "O", "O", "Si", "Si", "Si", "Si", "Si", "Si", "O", "O", "O", "O", "O", "O", "O", "O", "O", "O", "O", "O", "Si", "Si", "Si", "Si", "Si", "Si", "O", "O", "O", "O", "O", "O", "O", "O", "O", "O", "O", "O", "Si", "Si", "Si", "Si", "Si", "Si", "O", "O", "O", "O", "O", "O", "Al", "Al", "Al", "Al", "Al", "Al", "Al", "Al", "Al", "Al", "Al", "Al", "Al", "Al", "Al", "Sc", "Sc", "Sc", "Sc", "Sc", "Al", "Al", "Al", "Al", "Al", "Al", "Al", "Al", "Al", "Al", "Al", "Al", "Al", "Al", "Al", "Sc", "Sc", "Sc", "Sc", "Sc", "Al", "Al", "Al", "Al", "Al", "Al", "Al", "Al", "Al", "Al", "Al", "Al", "Al", "Al", "Al", "Sc", "Sc", "Sc", "Sc", "Sc", "Al", "Al", "Al", "Al", "Al", "Al", "Al", "Al", "Al", "Al", "Al", "Al", "Al", "Al", "Al", "Sc", "Sc", "Sc", "Sc", "Sc"], "positions_angstrom": [[-8.647, -8.192, 5.5], [-8.647, -3.295, 5.5], [-3.75, -8.192, 5.5], [-3.75, -3.295, 5.5], [-8.647, -13.089, 5.5], [-13.544, -13.089, 5.5], [-8.253, -6.908, 6.191], [-8.253, -2.01, 6.191], [-3.356, -6.908, 6.191], [-3.356, -2.01, 6.191], [-8.253, -11.804, 6.191], [-13.15, -11.804, 6.191], [-6.782, -6.283, 6.319], [-6.782, -1.386, 6.319], [-11.679, -6.283, 6.319], [-1.885, -1.386, 6.319], [-6.782, -11.18, 6.319], [-11.679, -11.18, 6.319], [-9.192, -6.017, 7.143], [-9.192, -1.12, 7.143], [-4.295, -6.017, 7.143], [-4.295, -1.12, 7.143], [-9.192, -10.914, 7.143], [-4.295, -10.914, 7.143], [-5.844, -5.825, 7.555], [-5.844, -0.928, 7.555], [-10.741, -5.825, 7.555], [-0.948, -0.928, 7.555], [-5.844, -10.722, 7.555], [-10.741, -10.722, 7.555], [-6.076, -9.189, 7.981], [-6.076, -4.292, 7.981], [-10.973, -9.189, 7.981], [-10.973, -4.292, 7.981], [-6.076, -14.086, 7.981], [-10.973, -14.086, 7.981], [-6.191, -6.736, 8.854], [-6.191, -1.839, 8.854], [-11.088, -6.736, 8.854], [-1.294, -1.839, 8.854], [-6.191, -11.633, 8.854], [-11.088, -11.633, 8.854], [-6.425, -8.278, 9.265], [-6.425, -3.381, 9.265], [-11.322, -8.278, 9.265], [-1.528, -3.381, 9.265], [-6.425, -13.175, 9.265], [-11.322, -13.175, 9.265], [-7.975, -8.481, 9.672], [-7.975, -3.584, 9.672], [-3.078, -8.481, 9.672], [-3.078, -3.584, 9.672], [-7.975, -13.378, 9.672], [-12.872, -13.378, 9.672], [-5.525, -8.657, 10.552], [-5.525, -3.76, 10.552], [-10.422, -8.657, 10.552], [-10.422, -3.76, 10.552], [-5.525, -13.554, 10.552], [-10.422, -13.554, 10.552], [-8.875, -8.873, 10.955], [-8.875, -3.976, 10.955], [-3.978, -8.873, 10.955], [-3.978, -3.976, 10.955], [-8.875, -13.77, 10.955], [-13.772, -13.77, 10.955], [-8.647, -5.522, 11.356], [-8.647, -0.625, 11.356], [-3.75, -5.522, 11.356], [-3.75, -0.625, 11.356], [-8.647, -10.418, 11.356], [-3.75, -10.418, 11.356], [-8.644, -7.975, 12.272], [-8.472, -3.073, 12.226], [-3.542, -7.949, 12.224], [-3.527, -3.072, 12.214], [-8.466, -12.875, 12.226], [-13.359, -12.861, 12.225], [-8.364, -6.435, 12.66], [-8.248, -1.531, 12.634], [-3.368, -6.395, 12.657], [-3.357, -1.525, 12.647], [-8.282, -11.33, 12.649], [-13.158, -11.316, 12.656], [-6.783, -6.393, 12.974], [-6.711, -1.26, 13.034], [-11.672, -6.004, 13.139], [-1.832, -1.173, 13.053], [-6.744, -11.047, 13.04], [-11.64, -11.049, 13.132], [-9.232, -5.941, 13.942], [-9.157, -1.207, 13.921], [-4.346, -6.031, 13.885], [-4.283, -1.298, 13.949], [-9.188, -11.083, 13.957], [-4.298, -10.984, 13.924], [-5.91, -5.855, 14.211], [-5.82, -1.037, 14.367], [-10.765, -5.746, 14.464], [-0.881, -0.846, 14.321], [-5.829, -10.679, 14.317], [-10.708, -10.824, 14.442], [-5.963, -9.114, 14.676], [-6.325, -4.308, 14.414], [-10.749, -9.302, 14.959], [-10.993, -4.28, 15.133], [-5.794, -13.971, 14.728], [-10.794, -14.206, 14.878], [-6.229, -6.667, 15.565], [-6.344, -1.99, 15.57], [-11.172, -6.819, 15.581], [-1.35, -1.695, 15.598], [-6.251, -11.55, 15.612], [-11.16, -11.791, 15.665], [-6.3, -8.222, 15.978], [-6.574, -3.573, 15.832], [-11.185, -8.316, 16.158], [-1.557, -3.151, 16.253], [-6.205, -13.109, 16.034], [-11.154, -13.327, 16.18], [-7.818, -8.545, 16.425], [-8.054, -3.917, 16.388], [-2.869, -8.743, 16.612], [-3.058, -3.223, 16.812], [-7.662, -13.62, 16.495], [-12.578, -13.846, 16.74], [-5.327, -8.53, 17.212], [-5.474, -4.145, 16.847], [-10.209, -8.396, 17.454], [-10.289, -3.206, 17.516], [-5.191, -13.247, 17.286], [-10.089, -13.491, 17.39], [-8.595, -8.431, 17.839], [-8.941, -4.219, 17.728], [-3.853, -8.704, 17.913], [-4.303, -3.586, 17.835], [-8.523, -13.737, 17.864], [-13.607, -13.797, 18.009], [-9.623, -5.677, 17.883], [-9.135, -0.64, 18.66], [-3.772, -4.942, 18.655], [-3.754, -0.583, 18.475], [-8.667, -9.877, 18.65], [-3.918, -10.248, 18.589], [-12.61, -7.435, 19.895], [-17.478, -4.176, 19.92], [-12.623, -1.394, 19.83], [-22.333, -13.06, 20.12], [-17.376, -10.209, 20.031], [-12.465, -4.37, 20.019], [-17.492, -1.149, 19.938], [-17.448, -12.859, 19.982], [-12.505, -10.17, 20.026], [-17.51, -7.068, 19.791], [-20.05, -5.84, 19.604], [-15.24, -2.693, 19.896], [-10.315, 0.135, 20.111], [-20.07, -11.653, 20.208], [-15.275, -8.553, 20.272], [-15.029, -5.71, 19.974], [-10.162, -2.712, 19.743], [-15.04, 0.176, 19.976], [-14.909, -11.549, 19.798], [-19.931, -8.768, 19.992], [-15.841, -7.087, 22.436], [-10.923, -4.186, 22.348], [-15.85, -1.278, 22.381], [-15.81, -12.997, 22.392], [-20.714, -10.103, 22.441], [-15.87, -4.231, 22.337], [-10.937, -1.355, 22.352], [-20.717, -13.107, 22.438], [-15.8, -10.18, 22.413], [-10.932, -7.224, 22.356], [-13.347, -5.714, 22.299], [-18.273, -2.764, 22.241], [-13.316, 0.162, 22.26], [-13.344, -11.581, 22.306], [-18.197, -8.656, 22.266], [-18.34, -5.718, 22.27], [-13.426, -2.768, 22.319], [-8.519, 0.156, 22.416], [-18.293, -11.591, 22.399], [-13.398, -8.646, 22.403], [-14.198, -4.243, 24.733], [-9.301, -1.304, 24.733], [-19.095, -13.057, 24.733], [-14.198, -10.119, 24.733], [-19.095, -7.181, 24.733], [-14.198, -7.181, 24.733], [-19.095, -4.243, 24.733], [-14.198, -1.304, 24.733], [-14.198, -13.057, 24.733], [-19.095, -10.119, 24.733], [-16.646, -5.712, 24.733], [-11.75, -2.774, 24.733], [-16.646, 0.165, 24.733], [-16.646, -11.588, 24.733], [-11.75, -8.65, 24.733], [-11.75, -5.712, 24.733], [-16.646, -2.774, 24.733], [-11.75, 0.165, 24.733], [-21.543, -11.588, 24.733], [-16.646, -8.65, 24.733], [-12.566, -7.181, 27.088], [-17.463, -4.243, 27.088], [-12.566, -1.304, 27.088], [-22.36, -13.057, 27.088], [-17.463, -10.119, 27.088], [-12.566, -4.243, 27.088], [-17.463, -1.304, 27.088], [-17.463, -13.057, 27.088], [-12.566, -10.119, 27.088], [-17.463, -7.181, 27.088], [-19.911, -5.712, 27.088], [-15.014, -2.774, 27.088], [-10.117, 0.165, 27.088], [-19.911, -11.588, 27.088], [-15.014, -8.65, 27.088], [-15.014, -5.712, 27.088], [-10.117, -2.774, 27.088], [-15.014, 0.165, 27.088], [-15.014, -11.588, 27.088], [-19.911, -8.65, 27.088]]}, "notes_on_the_results": {"warnings": ["The film lies on a reconstruction that, when bare, is 0.96 J/m² above the other. The work to part assumes that the face has time to rebuild as it's bared, and would be 1.62 J/m² if it hadn't. A film that is laid cold may stay on the lower reconstruction, where it takes 0.24 J/m² to part.", "The face's reconstructions come from short searches, so the film or the bare face may prefer yet another.", "By PET-MAD's energies of known phases, these two would react, by 0.41 eV an atom. This is their contact before any new phase has grown."], "why_null": "work_to_part_by_PET_MAD_J_per_m2 and given_back_as_sides_relax_J_per_m2 weren't calculated for the slabs that give the work to part."}, "run_times": ["search of a film's placings with PET-MAD (224 atoms): 233 s on 16 vCPUs (Intel Xeon).", "r²SCAN+rVV10 relaxation of a slab, 7 runs (80 to 224 atoms): 43 to 2,114 s each on 16 vCPUs (AMD EPYC, Intel Xeon).", "r²SCAN+rVV10 single point of a bare slab, 2 runs (144 atoms): 52 to 66 s each on 16 vCPUs (AMD EPYC, Intel Xeon).", "r²SCAN+rVV10 single point of a bare film in the DFT code, 2 runs (80 atoms): 46 to 89 s each on 16 vCPUs (Intel Xeon).", "r²SCAN+rVV10 single point of a joined cell, 2 runs (224 atoms): 88 to 127 s each on 32 vCPUs (AMD EPYC, Intel Xeon).", "r²SCAN+rVV10 single point of a crystal (12 atoms): 40 s on 16 vCPUs (Intel Xeon).", "HSE06 single point of a crystal (12 atoms): 16 s on 16 vCPUs (Intel Xeon).", "search of a film's placings with PET-MAD (224 atoms): 144 s on 16 vCPUs (Intel Xeon).", "r²SCAN+rVV10 relaxation of a joined cell (224 atoms): 535 s on 32 vCPUs (AMD EPYC).", "r²SCAN+rVV10 relaxation of a bare slab, 2 runs (144 atoms): 102 to 395 s each on 16 vCPUs (AMD EPYC, Intel Xeon).", "r²SCAN+rVV10 relaxation of a bare film in the DFT code, 2 runs (80 atoms): 163 to 260 s each on 16 vCPUs (AMD EPYC, Intel Xeon)."]}